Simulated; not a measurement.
{"material": "amorphous Al₆₈Hf₂₇La₅ oxide", "nominal_atomic_percent": {"Al": 25.81, "Hf": 10.25, "La": 1.9, "O": 62.05}, "how_its_cells_were_made": "The learned potential PET-MAD-S 1.6 cooled 6 melts of about 101 atoms (starting temperature 3800 to 4400 K) at 83 to 96 K/ps, with its pressure corrected to DFT's, to 45% of their starting temperature, and then to 300 K in a few ps. VASP, in r²SCAN+rVV10 without spin, then relaxed each glass's atoms and volume at 0 K. Springs kept the hot anions from pairing. So fast a quench leaves more disorder than a real glass has, and the composition may really crystallise or unmix.", "cell": "Number 4 of 6. One cell's values scatter about the glass's.", "atoms_in_the_cell": {"Al": 26, "Hf": 10, "La": 2, "O": 62}, "structure": {"method": "A learned potential's quench, last relaxed in r²SCAN+rVV10 by our DFT code.", "cubic_cell_side_angstrom": 10.416, "positions_angstrom": {"Al": [[8.62, 7.9, 8.15], [10.19, 1.08, 6.09], [7.31, 9.35, 0.51], [8.86, 8.21, 4.76], [9.5, 5.67, 9.87], [4.75, 1.54, 6.79], [7.9, 5.07, 7.04], [1.74, 8.86, 10.22], [5.76, 8.06, 3.12], [1.5, 1.06, 3.6], [3.09, 6.57, 4.33], [10.17, 5.89, 4.28], [2.91, 8.98, 2.48], [9.52, 7.67, 1.58], [4.37, 7.34, 9.4], [0.73, 9.84, 8.02], [7.56, 3.15, 9.09], [6.57, 7.64, 5.9], [10.11, 1.27, 9.56], [1.09, 8.87, 4.97], [5.28, 4.47, 10.05], [6.62, 1.94, 1.34], [7.52, 1.88, 6.27], [7.58, 0.3, 8.31], [6.88, 6.57, 0.78], [8.6, 3.79, 4.56]], "Hf": [[5.03, 0.85, 3.87], [8.84, 0.58, 2.97], [3.73, 9.2, 6.96], [9.93, 3.54, 1.46], [3.32, 3.06, 1.85], [4.73, 5.08, 7.24], [1.72, 6.08, 1.0], [4.33, 0.27, 10.01], [2.34, 3.78, 5.29], [5.59, 4.67, 3.18]], "La": [[2.15, 2.95, 8.73], [1.37, 6.54, 7.36]], "O": [[6.37, 4.41, 8.41], [2.99, 9.71, 0.83], [2.59, 7.23, 2.68], [7.07, 8.09, 4.26], [8.53, 0.48, 6.84], [6.95, 5.36, 1.95], [8.37, 1.45, 9.43], [4.52, 9.33, 3.18], [1.65, 9.7, 3.5], [9.34, 7.19, 3.27], [6.85, 0.44, 3.07], [1.38, 4.25, 6.97], [3.92, 3.14, 6.65], [4.42, 4.62, 1.25], [8.14, 3.27, 7.26], [5.66, 6.29, 10.0], [6.9, 4.02, 4.46], [2.24, 8.97, 8.44], [0.86, 5.62, 9.49], [10.27, 8.31, 8.19], [4.84, 8.99, 9.13], [4.9, 6.59, 3.72], [6.43, 5.98, 6.44], [3.52, 2.04, 0.15], [3.66, 3.95, 3.72], [0.92, 10.02, 6.26], [8.74, 4.11, 10.12], [3.53, 5.51, 5.71], [9.05, 5.19, 5.6], [5.39, 2.48, 2.51], [8.17, 8.07, 6.46], [3.13, 1.4, 3.07], [0.34, 1.31, 7.86], [5.52, 8.84, 6.46], [8.29, 2.27, 1.82], [6.35, 8.13, 1.44], [0.19, 1.58, 2.55], [5.99, 1.72, 5.42], [3.71, 0.78, 8.13], [6.2, 0.37, 0.47], [10.11, 5.68, 1.24], [8.85, 2.04, 4.96], [0.55, 10.2, 9.83], [8.73, 6.11, 8.26], [0.72, 7.97, 0.96], [9.58, 9.81, 4.42], [6.27, 1.36, 7.84], [2.67, 8.06, 5.46], [3.91, 0.38, 5.63], [6.27, 3.0, 10.39], [0.07, 7.47, 5.33], [0.47, 2.55, 10.37], [2.88, 7.28, 10.29], [9.76, 4.3, 3.38], [3.83, 4.56, 9.01], [7.68, 9.16, 9.13], [3.94, 6.93, 7.75], [8.46, 7.13, 0.19], [1.5, 5.5, 4.41], [1.18, 1.99, 5.1], [1.66, 4.12, 1.62], [8.76, 9.45, 1.55]]}}, "density": {"method": "The volume that VASP's r²SCAN+rVV10 gave after the learned potential's quench.", "known_error": "It was 4% from the measured density (root mean square) in 45 oxide glasses and dense films.", "g_per_cm3": 5.52}, "thermal_conductivity": {"method": "Calculated by the harmonic theory of Allen and Feldman, in r²SCAN+rVV10 without spin, by our plane-wave PAW DFT code. That relaxed the cell's atoms again at its volume, to 0.003 eV/Å, and found its force constants by perturbation theory, at 500 eV and Γ. They were interpolated to 4×4×4 wavevectors, with the long-ranged forces of the Born charges. A mode's diffusivity sums its couplings to the others by the heat flux, and we gave that sum's delta function a Gaussian's standard deviation of 1.4 meV, which is four spacings of the lower half of the modes. The modes have Bose–Einstein statistics, and the structure is frozen at every temperature. Anharmonicity, the long free paths of sound waves, any electrons' heat and a film's interfaces are left out.", "known_error": "It usually reads low, and it failed its check on films. For about 55 bulk oxide glasses at room temperature, it gave a median 0.8 of the measured value, and 0.65 to 1.1 for eight in ten. About a quarter of those were measured as diffusivities, which we multiplied by our own heat capacities. For 19 oxide and nitride films the median was 0.8 too, but that range was 0.5 to 1.6, and it predicted the changes between one laboratory's films no better than assuming none. In–Zn and In–Ga–Zn oxides read 0.45 to 0.75, and no oxide of Hf or Zr could be checked. Other temperatures are nearly unchecked, and the cold values can be much lower still, as Si₃N₄'s was at 100 K.", "at_300_k_w_per_m_k": 1.08, "along_x_y_and_z_at_300_k_w_per_m_k": [1.06, 1.1, 1.09], "by_temperature_w_per_m_k": {"100 K": 0.438, "150 K": 0.665, "200 K": 0.846, "250 K": 0.981, "300 K": 1.08, "400 K": 1.21, "500 K": 1.29, "600 K": 1.33}}, "dielectric_response": {"method": "Perturbation theory in r²SCAN+rVV10 by our DFT code, on a shifted 2×2×2 mesh, with the ions' part from the harmonic modes at Γ. One soft mode can dominate that part in a cell.", "known_error": "These weren't themselves checked against measurements. In 356 oxide cells both constants were a median 2% above those of a method in VASP, whose static constant erred by about 25% against measured oxides. That one was 1.6 to 1.8 times too high for five of nine films with much La or Zr, and only 0.4 to 0.6 of the four highest measured constants, those of Nb₂O₅, SrTa₂O₆, LaLuO₃ and a bismuth borate.", "electronic_dielectric_constant": 3.41, "static_dielectric_constant": 17.1, "mean_born_charges_e": {"Al": 2.89, "Hf": 4.69, "La": 4.08, "O": -2.1}}, "run_times": ["r²SCAN+rVV10 relaxation, perturbation theory with a field and Allen–Feldman sums in our DFT code (100 atoms): 530 s on 16 vCPUs (AMD EPYC)."]}